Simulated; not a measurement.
{"formula": "Ti3NbS6", "space_group": "R-3", "property": "magnetic ordering temperature, exchange couplings and magnons", "method": {"name": "r²SCAN linear response, with a classical Monte Carlo", "program": "The DFT code and UppASD 6.0.2"}, "notes": ["The spins are turned slightly, with all the electrons free to relax, and the energy is mapped on E = −Σ J e·e over pairs of unit vectors, so a positive J favours parallel spins.", "The model leaves out anisotropy, which can hold a collinear order against a small gain.", "The Curie–Weiss temperature is much rougher than an ordering temperature, and can have the wrong sign where couplings compete.", "A coupling's neighbours are the number of such pairs that an atom of its first site has, on average.", "An element's sites are numbered as they come in the structure.", "The remaining notes are on the crystal's structure and ground state.", "r²SCAN can give a metal moments that are too large, or that the real one lacks, and can choose the wrong order."], "caution": "Some of these results are doubtful; see the notes after them.", "structure": {"cell": {"a": 5.984, "c": 17.544}, "sites": [["Ti", "3a", 0, 0, 0], ["Ti", "6c", 0, 0, 0.3336], ["Nb", "3b", 0, 0, 0.5], ["S", "18f", 0.0015, 0.3378, 0.5846]], "relaxed_in": "r²SCAN", "starting_structure": "a calculated one from the Open Quantum Materials Database"}, "values": {"neel_temperature_K": null, "mean_field_temperature_K": null, "curie_weiss_temperature_K": 1.7, "model_keeps_the_order": false, "magnon_bandwidth_meV": null, "mean_spins_with_what_they_induce_μB": {"Nb": 1.11}, "chief_couplings": [{"pair": "Nb–Nb", "distance_Å": 5.98, "neighbours": 6, "spins": "parallel", "J_meV": 1.14}, {"pair": "Nb–Nb", "distance_Å": 6.79, "neighbours": 6, "spins": "opposed", "J_meV": 0.32}, {"pair": "Nb–Nb", "distance_Å": 9.05, "neighbours": 6, "spins": "opposed", "J_meV": -0.42}, {"pair": "Nb–Nb", "distance_Å": 10.37, "neighbours": 6, "spins": "parallel", "J_meV": -0.35}, {"pair": "Nb–Nb", "distance_Å": 10.85, "neighbours": 6, "spins": "opposed", "J_meV": -0.39}, {"pair": "Nb–Nb", "distance_Å": 10.85, "neighbours": 6, "spins": "opposed", "J_meV": -0.11}, {"pair": "Nb–Nb", "distance_Å": 12.2, "neighbours": 6, "spins": "parallel", "J_meV": -0.45}]}, "ground_state": {"method": "r²SCAN", "program": "dft", "energy_above_hull_meV_per_atom": 87, "magnetic_order": "antiferromagnetic", "kind_of_order_is_decided_in_this_method": false}, "notes_on_the_results": {"notes": ["In this calculation it is a metal. The moment on Ti2 (0.16 μB) counts as induced, and not as a spin. Induced moments are by Hirshfeld's partitioning.", "All of one atom's couplings add up to: Nb +6.91 meV. In such a sum each counts as positive where it favours this order. The model fades them out between 12 and 24 Å, and each sum is of the faded ones, though the chief couplings are given whole. In the model, parallel spins lie 3.2 meV per spin above this order, with the structure held.", "Cooled in UppASD, the model ends in a spiral or canted state, 0.48 meV per spin below this order. That gain is 12.1% of the cooled state's energy. In that state the Nb–Nb pairs at 12.20 Å that are parallel in this order have a mean cosine of −0.22, and the Nb–Nb pairs at 13.58 Å that are parallel in this order have a mean cosine of −0.22.", "In a classical Monte Carlo (UppASD) the cooled state orders at 22 K, against 30 K in mean field. Since that state isn't the collinear order that was calculated, neither of its temperatures is given as a value. Couplings from small turns may not hold so far from the calculated order, so they suggest only that turning some spins would lower it. Moments this small change their size as they turn, which the model leaves out, so the temperatures may be wrong by a factor of two or more.", "The response is on a k-mesh of 324 points, with a smearing of 0.1 eV.", "A metal's distant couplings converge slowly. In our test on 142 metals of up to 16 atoms, by the force theorem, a k-mesh 1.5 times as fine, with the couplings faded out by 36 Å, changed the mean-field temperature by a median 1%. It changed those stiffnesses and magnon speeds that we would give as values by a median 3%, and one in ten by over 14%, and it reversed the order's stability against small turns in 9 of the metals.", "The remaining notes are on the crystal's structure and ground state.", "The magnetic order is undecided, since the lowest states are too close to rank with confidence."]}, "run_times": {"this_property": ["r²SCAN single point with exchange couplings (20 atoms, 324 k-points, spin-polarised): 40 min on 16 vCPUs (Intel Xeon).", "UppASD, classical Heisenberg Monte Carlo temperature scan with the model's ground state (2 spins and 320 couplings per cell, supercells of some thousands of spins): 5.3 min on 2 vCPUs (Intel Xeon).", "Together these used 11 vCPU-hours."]}}